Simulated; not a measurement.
{"reaction": "SiMe3(NMe2) + H2O → SiMe3(OH) + HNMe2", "what": "Exchange of NMe2 in (dimethylamino)trimethylsilane (DMATMS) with H2O, in the gas", "ligands": {"Me": "methyl", "NMe2": "dimethylamido", "OH": "hydroxo"}, "about": "Each species is calculated as one uncharged molecule in vacuum, in its lowest form found, whatever its form in a real solid, liquid or vapour. Molecules are chosen to fill series, and some have never been made.", "series": ["Exchange of X in SiMe3X with H2O, in the gas", "Exchange of NMe2 in Si(NMe2)Z3 with H2O, in the gas", "Exchange of NMe2 in SiMe3(NMe2) with a co-reactant, in the gas"], "method": {"program": "Our DFT code, in Gaussian basis sets, with all electrons and scalar relativity (X2C).", "structures": "Shapes, conformers and spins were searched with the learned potential OrbMol-v2. The lowest few of each spin were then relaxed in PBE0-D3(BJ), which also gave the harmonic vibrations. That used x2c-TZVPPall on C and H, and the energies' basis on other atoms.", "energies": "Single points on those structures, each with a search for lower electronic states, in x2c-TZVPPall (quadruple zeta from K on) with added diffuse functions, and with no counterpoise correction. Open shells are unrestricted, and so is a singlet where that lowers it. Each species has the spin that is lowest in ωB97M-V, which is the main method. ωB97M(2) is a double hybrid.", "CCSD(T)": "On restricted Hartree–Fock orbitals, in x2c-TZVPPall, plus MP2's change on going to x2c-QZVPPall with added diffuse functions. Hf to Hg instead have cc-pwCVTZ-PP and cc-pwCVQZ-PP, with core potentials. The valence is correlated, with any shells just under it, and the rest is frozen. It isn't extrapolated to a complete basis.", "ωB97M-V in PySCF": "A repeat in a second code, PySCF, on the same structures, in def2-TZVPPD, which has core potentials beyond Kr and otherwise no relativity.", "thermal_terms": "An ideal gas at 1 bar, of rigid rotors with PBE0-D3(BJ)'s unscaled harmonic vibrations. The entropy of modes under about 100 cm⁻¹ is damped by Grimme's formula. Only one conformer counts, so entropies and free energies of floppy molecules are rough. All the methods share these terms, and the spin–orbit shift.", "charges_and_bond_orders": "Intrinsic charges and spin populations come from our DFT code's own form of intrinsic atomic orbitals, and bond orders are Wiberg–Mayer indices in similar orbitals.", "spin_orbit_coupling": "Only degenerate radicals' first-order lowering is counted, from their PBE0 orbitals, or for a free atom from our DFT code's built-in PBE atom."}, "check_against_measurements": "This reaction counts as unchecked, as the check had too few cases like it. On 30 measured exchange enthalpies (nearly all the mean, per ligand, of replacing all of a centre's halides, methyls or hydrides with HF or water), ωB97M-V is off by a mean of 5 kJ/mol (11%), and passes the marks that were set beforehand.", "check_of_the_search": "Of 139 random reactions that were searched again, with 2.5 times the effort and other random starts, 0 of 263 species and 2 of 32 saddles came out over 4 kJ/mol lower. The largest fall in a barrier was 41 kJ/mol (13%). The reaction enthalpies moved by a mean of 0.1 kJ/mol (0.04%). That leaves out 1 whose repeat hadn't ended.", "products_less_reactants": {"enthalpy_at_298_K_kJ_per_mol": {"ωB97M-V": -44.6, "PBE0-D3(BJ)": -42.0, "r²SCAN-D4": -48.5, "ωB97M(2)": -44.4, "CCSD(T)": -43.4, "ωB97M-V in PySCF": -44.6}, "agreement": "The 6 values agree on its sign. They span 6 kJ/mol, or 15% of ωB97M-V's.", "its_parts_kJ_per_mol": {"ωB97M-V electronic energy": -47.0, "spin–orbit shift": 0.0, "PBE0-D3(BJ) zero-point energy": 6.3, "heating to 298 K": -3.8}, "PBE0-D3(BJ)_entropy_at_298_K_J_per_mol_K": 22, "ωB97M-V_Gibbs_energy_at_1_bar_kJ_per_mol": {"298 K": -51, "500 K": -57, "700 K": -62}, "D3(BJ)_dispersion's_part_of_PBE0's_value_kJ_per_mol": 10.6}, "barrier": {"path": "One step, in the reactant's spin, in which one molecule of the co-reactant binds to the centre, and passes a hydrogen to the leaving ligand's donor atom. No other mechanism was searched, and one may be faster. Any complex of the two reactants isn't calculated here. Where a Lewis acid meets a base such as NH3 or H2O, the barrier from their complex can be higher by 100 kJ/mol or more.", "search": "It's the lowest found in 16 tries with the learned potential OrbMol-v2, refined in PBE0-D3(BJ). Only the potential's own saddle, which lies close by, was followed downhill to both sides.", "check_against_measurements": "This kind of step is unchecked, as the check had no such case. A check on 9 measured activation energies (of β-hydride elimination from alkyls of B, Al and Ga, and of the decay of SiH4, Si2H6 and GeH4) missed its marks, as only 5 gave a saddle in PBE0. With ωB97M-V added for such saddles, 9 of the same cases give one, and ωB97M-V is off by a mean of 10 kJ/mol (6.3%), and most on Si2H6, whose saddle lies under its products. Its changes between like molecules are 83% off, and too few are clear for a verdict.", "from_the_separate_reactants_to_the_saddle_without_tunnelling": {"enthalpy_at_298_K_kJ_per_mol": {"ωB97M-V": 79.3, "PBE0-D3(BJ)": 76.0, "r²SCAN-D4": 70.0, "ωB97M(2)": 81.1, "CCSD(T)": 82.7, "ωB97M-V in PySCF": 79.3}, "agreement": "The 6 values agree on its sign. They span 13 kJ/mol, or 16% of ωB97M-V's.", "its_parts_kJ_per_mol": {"ωB97M-V electronic energy": 81.8, "spin–orbit shift": 0.0, "PBE0-D3(BJ) zero-point energy": 3.7, "heating to 298 K": -6.3}, "PBE0-D3(BJ)_entropy_at_298_K_J_per_mol_K": -161, "ωB97M-V_Gibbs_energy_at_1_bar_kJ_per_mol": {"298 K": 127, "500 K": 160, "700 K": 193}, "D3(BJ)_dispersion's_part_of_PBE0's_value_kJ_per_mol": -11.6}, "saddle_in_PBE0-D3(BJ)": {"imaginary_wavenumber_cm⁻¹": 607, "breaking": [{"bond": "O–H", "length_Å": 1.344, "order": 0.3}, {"bond": "Si–N", "length_Å": 1.898, "order": 0.59}], "forming": [{"bond": "N–H", "length_Å": 1.154, "order": 0.54}, {"bond": "Si–O", "length_Å": 2.19, "order": 0.26}], "moving_hydrogen's_intrinsic_charge_e": 0.34, "centre's_intrinsic_charge_e": 1.28, "atoms_Å": "Si 0.000 0.000 0.000; C 1.088 -1.060 -1.092; H 2.019 -0.512 -1.262; H 1.335 -2.015 -0.635; H 0.633 -1.216 -2.073; C 0.749 1.171 1.264; H 0.961 2.146 0.822; H 1.671 0.755 1.673; H 0.067 1.332 2.103; C -0.681 1.260 -1.269; H -1.272 0.804 -2.068; H -1.288 2.045 -0.809; H 0.164 1.762 -1.751; C -2.184 -1.703 -0.604; N -1.661 -0.813 0.425; C -2.681 0.072 0.965; H -1.417 -2.422 -0.887; H -2.489 -1.144 -1.491; H -3.050 -2.248 -0.220; H -3.509 -0.514 1.373; H -3.072 0.739 0.193; H -2.260 0.679 1.766; O 0.259 -1.542 1.533; H -1.036 -1.372 1.217; H 0.544 -1.263 2.402"}}, "rates": {"method": "Transition-state theory for this one path, with no tunnelling or recrossing, for a free precursor molecule in 100 Pa of the co-reactant. It's capped where the step or its reverse would outrun the collisions of hard spheres 5 Å across. Where the two bind by over about 90 kJ/mol, most of the precursor can be held as their complex, and reacts more slowly than this. It's the forward rate alone, in the high-pressure limit, so a small molecule at a reactor's pressure can be far slower, and a surface far faster. The rates aren't checked against measurements, and an error of 10 kJ/mol changes one 8-fold at 300 °C. The methods share their entropies, whose error can be tenfold too, and isn't in the spread.", "200 °C": {"log10_of_the_rate_per_s": {"ωB97M-V": -7.2, "PBE0-D3(BJ)": -6.9, "r²SCAN-D4": -6.2, "ωB97M(2)": -7.4, "CCSD(T)": -7.6}, "spread_across_methods_in_powers_of_ten": 1.4, "in_ωB97M-V": {"set_by": "the saddle", "ΔH_kJ_per_mol": 79, "log10_of_the_prefactor_of_exp(−ΔH/RT)_per_s": 1.5}}, "300 °C": {"log10_of_the_rate_per_s": {"ωB97M-V": -5.6, "PBE0-D3(BJ)": -5.3, "r²SCAN-D4": -4.8, "ωB97M(2)": -5.8, "CCSD(T)": -5.9}, "spread_across_methods_in_powers_of_ten": 1.1, "in_ωB97M-V": {"set_by": "the saddle", "ΔH_kJ_per_mol": 80, "log10_of_the_prefactor_of_exp(−ΔH/RT)_per_s": 1.6}}, "400 °C": {"log10_of_the_rate_per_s": {"ωB97M-V": -4.5, "PBE0-D3(BJ)": -4.3, "r²SCAN-D4": -3.8, "ωB97M(2)": -4.6, "CCSD(T)": -4.8}, "spread_across_methods_in_powers_of_ten": 1.0, "in_ωB97M-V": {"set_by": "the saddle", "ΔH_kJ_per_mol": 80, "log10_of_the_prefactor_of_exp(−ΔH/RT)_per_s": 1.7}}}, "species": [{"species": "SiMe3(NMe2)", "name": "(dimethylamino)trimethylsilane (DMATMS)", "formula": "C5H15NSi", "spin": "singlet", "starts_relaxed": {"by the learned potential": 24, "by DFT, until clearly higher": 1}, "in_PBE0-D3(BJ)": {"bonds_to_the_centre": [{"ligand": "Me", "count": 3, "distances_Å": {"Si–C": 1.871}, "bond_order": 0.88, "relaxed_force_constant_N_per_m": 285, "ligand's_intrinsic_charge_e": -0.3}, {"ligand": "NMe2", "count": 1, "distances_Å": {"Si–N": 1.735}, "bond_order": 0.84, "relaxed_force_constant_N_per_m": 375, "ligand's_intrinsic_charge_e": -0.37}], "angles_degrees": {"C–Si–C": [109, 110], "C–Si–N": [108, 113]}, "centre's_charge_e": {"intrinsic": 1.29, "Bader": 2.93}, "dipole_moment_D": 0.19, "highest_filled_level_eV": -6.03, "orbital_gap_eV": 5.78, "zero_point_energy_kJ_per_mol": 507.0, "entropy_at_298_K_J_per_mol_K": 431, "strongest_harmonic_infrared_bands_[cm⁻¹,km/mol]": [[854, 170], [870, 142], [1020, 134], [1271, 107], [2961, 193]], "atoms_Å": "Si 0.000 0.000 0.000; C 1.215 -1.249 -0.681; H 2.166 -0.756 -0.898; H 1.407 -2.047 0.040; H 0.869 -1.705 -1.610; C 0.744 0.875 1.477; H 1.713 1.300 1.202; H 0.903 0.184 2.307; H 0.120 1.698 1.832; C -0.365 1.272 -1.333; H -0.801 0.800 -2.217; H -1.072 2.025 -0.975; H 0.543 1.792 -1.649; C -2.029 -1.846 -0.319; N -1.422 -0.846 0.523; C -2.383 -0.205 1.385; H -1.278 -2.348 -0.930; H -2.792 -1.430 -0.996; H -2.522 -2.613 0.291; H -2.883 -0.947 2.020; H -3.170 0.328 0.828; H -1.895 0.514 2.045"}}, {"species": "H2O", "name": "water", "formula": "H2O", "smiles": "O", "spin": "singlet"}, {"species": "SiMe3(OH)", "name": "hydroxytrimethylsilane", "formula": "C3H10OSi", "spin": "singlet", "starts_relaxed": {"by the learned potential": 24, "by DFT, until clearly higher": 1}, "in_PBE0-D3(BJ)": {"bonds_to_the_centre": [{"ligand": "Me", "count": 3, "distances_Å": {"Si–C": 1.87}, "bond_order": 0.85, "relaxed_force_constant_N_per_m": 286, "ligand's_intrinsic_charge_e": -0.32}, {"ligand": "OH", "count": 1, "distances_Å": {"Si–O": 1.661}, "bond_order": 0.79, "relaxed_force_constant_N_per_m": 433, "ligand's_intrinsic_charge_e": -0.47}], "angles_degrees": {"C–Si–C": [109, 111], "C–Si–O": [105, 110]}, "centre's_charge_e": {"intrinsic": 1.41, "Bader": 2.97}, "dipole_moment_D": 1.3, "highest_filled_level_eV": -7.99, "orbital_gap_eV": 7.66, "zero_point_energy_kJ_per_mol": 326.9, "entropy_at_298_K_J_per_mol_K": 370, "strongest_harmonic_infrared_bands_[cm⁻¹,km/mol]": [[743, 62], [858, 114], [888, 249], [929, 90], [1275, 119]], "atoms_Å": "Si 0.000 0.000 0.000; C 1.639 -0.864 0.254; H 2.250 -0.335 0.989; H 1.491 -1.885 0.611; H 2.212 -0.913 -0.675; C -0.991 0.028 1.575; H -0.461 0.569 2.361; H -1.182 -0.986 1.931; H -1.954 0.517 1.418; C 0.304 1.733 -0.632; H -0.638 2.258 -0.802; H 0.889 2.314 0.086; H 0.858 1.723 -1.574; O -0.938 -0.849 -1.076; H -0.595 -0.974 -1.959"}}, {"species": "HNMe2", "name": "dimethylamine", "formula": "C2H7N", "smiles": "CNC", "spin": "singlet"}], "run_times": ["search over shapes, conformers and spins, with the learned potential OrbMol-v2, 4 runs (3 to 22 atoms): 13 to 35 s each on 4 vCPUs (AMD EPYC).", "PBE0-D3(BJ) relaxations and vibrations, in our DFT code (22 atoms): 59 s on 8 vCPUs (AMD EPYC).", "single points in four functionals, with PBE0's charges and bond orders, in our DFT code, 2 runs (22 to 25 atoms): 65 to 79 s each on 8 vCPUs (AMD EPYC).", "PBE0-D3(BJ) relaxations and vibrations, in our DFT code, 3 runs (3 to 15 atoms): 7 to 35 s each on 4 vCPUs (AMD EPYC).", "single points in four functionals, with PBE0's charges and bond orders, in our DFT code, 3 runs (3 to 15 atoms): 13 to 58 s each on 4 vCPUs (AMD EPYC).", "CCSD(T) in a triple-zeta basis, and MP2 in a quadruple-zeta one, in our DFT code, 2 runs (15 to 22 atoms): 36 to 221 s each on 16 vCPUs (AMD EPYC).", "CCSD(T) in a triple-zeta basis, and MP2 in a quadruple-zeta one, in our DFT code (3 atoms): 3 s on 4 vCPUs (AMD EPYC).", "CCSD(T) in a triple-zeta basis, and MP2 in a quadruple-zeta one, in our DFT code (10 atoms): 11 s on 8 vCPUs (AMD EPYC).", "search for the saddle point, with the learned potential OrbMol-v2 (25 atoms): 408 s on 4 vCPUs (AMD EPYC).", "PBE0-D3(BJ) saddle search and vibrations, in our DFT code (25 atoms): 83 s on 8 vCPUs (AMD EPYC).", "CCSD(T) in a triple-zeta basis, and MP2 in a quadruple-zeta one, in our DFT code (25 atoms): 232 s on 32 vCPUs (AMD EPYC)."]}